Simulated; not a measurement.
{"formula": "LaAuO3", "space_group": "Pbcm", "property": "electric field gradients and quadrupole couplings", "method": {"name": "r²SCAN", "program": "dft", "known_error": "These runs use's own PAW data, which differ from the ground state's."}, "notes": ["The gradients are for atoms at rest. Vzz is the tensor's principal value of largest size. A coupling is the size of eQVzz/h, for the isotope's tabulated quadrupole moment Q (Stone, IAEA, INDC(NDS)-0833, 2021). A site's number counts its element's sites in the structure's order.", "Spin–orbit coupling is left out, which can move the gradients at and beside Au. In our tests it moved some heavy elements' by next to nothing, and Bi's in Bi₂Se₃ by over half.", "The remaining notes are on the crystal's structure and ground state.", "In our tests on compounds of Rh, Ir, Pd, Pt or Au with oxygen or a halogen, the gap in r²SCAN was typically 30 to 50% narrower than HSE06's, which may itself be too wide."], "caution": "Some of these results are doubtful; see the notes after them.", "structure": {"cell": {"a": 4.045, "b": 13.111, "c": 5.705}, "sites": [["La", "4d", 0.235, 0.0818, 0.25], ["Au", "4d", 0.428, 0.8295, 0.25], ["O", "4c", 0.3311, 0.25, 0], ["O", "8e", 0.2438, 0.5795, 0.5061]], "relaxed_in": "r²SCAN", "starting_structure": "a measured one from the Crystallography Open Database"}, "values": {"sites": {"La": {"Vzz_1e21_V_per_m2": -5.27, "asymmetry": 0.8, "isotope": "139La", "quadrupole_coupling_size_MHz": 26.3, "highest_NQR_line_MHz": 5.24}, "Au": {"Vzz_1e21_V_per_m2": 20.0, "asymmetry": 0.04, "Vzz_axis": "at 88° to its shortest bond (to O)", "isotope": "197Au", "quadrupole_coupling_size_MHz": 265, "highest_NQR_line_MHz": 132}, "O1": {"Vzz_1e21_V_per_m2": -12.2, "asymmetry": 0.98, "isotope": "17O", "quadrupole_coupling_size_MHz": 7.56, "highest_NQR_line_MHz": 2.01}, "O2": {"Vzz_1e21_V_per_m2": 13.6, "asymmetry": 0.06, "isotope": "17O", "quadrupole_coupling_size_MHz": 8.43, "highest_NQR_line_MHz": 2.53}}}, "ground_state": {"method": "r²SCAN", "program": "dft", "energy_above_hull_meV_per_atom": 0, "magnetic_order": "none"}, "notes_on_the_results": {"notes": ["Among the atoms of Au, Vzz lies along 2 different directions.", "By Löwdin's projections in the DFT code, Au's d orbitals hold 9.00 electrons, and dxy + dx²−y² − (dxz + dyz)/2 − dz² is −0.65, with z along the axis of Vzz. These counts move charge from anions to cations, so they compare only between sites with like neighbours, and to about 0.03 electron. A positive imbalance makes Vzz more positive, but uneven p orbitals, which aren't counted, often outweigh it.", "The gradient at Au is less sure than the known error says. Those of linear gold(I) were 11 to 38% too small, and those of square-planar gold(III) up to 1.9 mm/s off, most of all where the measured one is near zero.", "Where the asymmetry is near 1, Vzz's sign and axis say little."]}, "run_times": {"this_property": ["r²SCAN single point with electric field gradients (20 atoms, 140 k-points): 59 s on 4 vCPUs (Intel Xeon).", "r²SCAN single point (20 atoms, 140 k-points): 36 s on 4 vCPUs (AMD EPYC).", "Together these used 6.3 vCPU-minutes."]}}